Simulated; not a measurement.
{"formula": "V5WMo4", "space_group": "P4/mmm", "property": "electric field gradients and quadrupole couplings", "method": {"name": "r²SCAN", "program": "dft", "known_error": "In our tests on 74 crystals, 83 quadrupole couplings of various elements lay typically 10% from the measured ones, and within 25% four times in five, though small ones can be far off."}, "notes": ["The gradients are for atoms at rest. Vzz is the tensor's principal value of largest size. A coupling is the size of eQVzz/h, for the isotope's tabulated quadrupole moment Q (Stone, IAEA, INDC(NDS)-0833, 2021). A site's number counts its element's sites in the structure's order.", "Spin–orbit coupling is left out, which can move the gradients at and beside W. In our tests it moved some heavy elements' by next to nothing, and Bi's in Bi₂Se₃ by over half.", "We haven't compared a gradient at W with measurement, so the known error doesn't cover it."], "caution": "Some of these results are doubtful; see the notes after them.", "values": {"sites": {"V1": {"Vzz_1e21_V_per_m2": -0.04}, "V2": {"Vzz_1e21_V_per_m2": -0.03}, "V3": {"Vzz_1e21_V_per_m2": 0.11, "asymmetry": 0.0, "Vzz_axis": "along c", "isotope": "51V", "quadrupole_coupling_size_MHz": 0.143, "highest_NQR_line_MHz": 0.031}, "W": {"Vzz_1e21_V_per_m2": 2.04, "asymmetry": 0.0}, "Mo1": {"Vzz_1e21_V_per_m2": null}, "Mo2": {"Vzz_1e21_V_per_m2": -0.66, "asymmetry": 0.0, "isotope": "95Mo", "quadrupole_coupling_size_MHz": 0.353, "highest_NQR_line_MHz": 0.106}}}, "structure": {"cell": {"a": 3.058, "c": 15.298}, "sites": [["V", "1a", 0, 0, 0], ["V", "2g", 0, 0, 0.1997], ["V", "2g", 0, 0, 0.3992], ["W", "1d", 0.5, 0.5, 0.5], ["Mo", "2h", 0.5, 0.5, 0.0999], ["Mo", "2h", 0.5, 0.5, 0.2998]], "relaxed_in": "r²SCAN", "starting_structure": "a calculated one from the Alexandria database"}, "ground_state": {"method": "r²SCAN", "program": "dft", "energy_above_hull_meV_per_atom": 3, "magnetic_order": "none"}, "notes_on_the_results": {"notes": ["In 10²¹ V/m², Vzz comes out as −0.1 (asymmetry 0.00) at Mo1. That isn't given as a value, since it changes much with the k-points.", "At V1, a coarser mesh of k-points changes the gradient by 29%.", "At V2, a coarser mesh of k-points changes the gradient by 45%.", "At V3, a coarser mesh of k-points changes the gradient by 6%.", "By Löwdin's projections, V1's d orbitals hold 3.92 electrons, and dxy + dx²−y² − (dxz + dyz)/2 − dz² is 0.00, with z along the axis of Vzz; V2's d orbitals hold 3.92 electrons, and dxy + dx²−y² − (dxz + dyz)/2 − dz² is 0.00, with z along the axis of Vzz; V3's d orbitals hold 3.95 electrons, and dxy + dx²−y² − (dxz + dyz)/2 − dz² is +0.01, with z along the axis of Vzz. These counts move charge from anions to cations, so they compare only between sites with like neighbours, and to about 0.03 electron. A positive imbalance makes Vzz more positive, but uneven p orbitals, which aren't counted, often outweigh it.", "At W and Mo2, a coarser mesh of k-points may change the gradient by up to a quarter, or by 0.04 × 10²¹ V/m² where it is small.", "At V1 the asymmetry comes out as 0.00, with Vzz along c, and 51V's coupling and highest NQR line as 0.046 and 0.01 MHz. Only Vzz is given as a value, and it shows only that the gradient is near zero, since in a metal so small a one may be mostly the k-mesh's noise.", "At V2 the asymmetry comes out as 0.00, with Vzz along c, and 51V's coupling and highest NQR line as 0.037 and 0.008 MHz. Only Vzz is given as a value, and it shows only that the gradient is near zero, since in a metal so small a one may be mostly the k-mesh's noise."]}, "run_times": {"this_property": ["r²SCAN single point with electric field gradients (10 atoms, 2,888 k-points): 16 s on 16 vCPUs (AMD EPYC).", "r²SCAN single point with electric field gradients (10 atoms, 1,350 k-points): 40 s on 4 vCPUs (AMD EPYC).", "r²SCAN single point (10 atoms, 676 k-points): 24 s on 4 vCPUs (AMD EPYC).", "Together these used 8.5 vCPU-minutes."]}}